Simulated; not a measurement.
{"formula": "NaUVO6", "space_group": "P2_1/c", "property": "relaxed structure and formation energy", "method": {"name": "r²SCAN", "program": "dft", "known_error": "On compounds of Pa to Cm in our tests, with or without rVV10, it missed over 50 measured formation enthalpies by 0.07 to 0.08 eV per atom and 147 volumes by 2.2% on average. Its competing phases and elements may have used any of our builds. Put on one zero, their energies agreed within 0.13 meV per atom in nine of ten, but about one magnetic run in fifty ended in another state."}, "notes": ["DFT took every step of the relaxation. No distortion of lower symmetry was looked for, except any that an order of spins or orbitals brings, so the crystal may be unstable against one.", "The values with spin–orbit coupling rest on a further run, with no atom moved. All the others leave it out. With Pa to Cm we haven't tested the coupling's effect on the formation energy against measurement, and it can differ much between functionals and between programs.", "The hull is built from a list of measured and predicted phases of these elements, in the same method. Most of those were relaxed by a learned potential and then loosely by DFT, which in a few left the potential's cell as it was.", "In our tests the cohesive energies of 22 transition metals missed by 0.4 eV per atom on average, and a compound carries its elements' errors in proportion.", "In our tests the cohesive energies of Th to Cm missed by up to 1 eV per atom.", "A label such as O1 counts that element's sites, in the structure's order.", "The formation energy is relative to bcc Na, α-U, bcc V and O₂ molecules.", "Our list of phases has no other structure of this formula, so none was compared.", "Uranium has no stable isotope, so this crystal is radioactive.", "Where empty 5f levels set the gap, that in r²SCAN can be far narrower than a hybrid functional's, and we haven't tested it against measurement.", "With spin–orbit coupling a gap in r²SCAN is usually too narrow, so it needn't be nearer the real one than the gap without."], "caution": "Some of these results are doubtful; see the notes after them.", "values": {"formation_energy_eV_per_atom": -2.852, "energy_above_hull_meV_per_atom": 0, "cohesive_energy_eV_per_atom": 5.99, "band_gap_eV": 2.35, "gap_is_direct": true, "least_direct_gap_eV": 2.35, "density_g_per_cm3": 5.21, "volume_Å3_per_atom": 14.44, "magnetic_order": "none", "formation_energy_with_spin_orbit_eV_per_atom": -2.866, "band_gap_with_spin_orbit_eV": 2.03, "least_direct_gap_with_spin_orbit_eV": 2.03, "dimensions_of_bonding": 3, "is_polar": false, "nearest_neighbours_Å": {"V–O": 1.6, "U–O": 1.8, "Na–O": 2.39}, "neighbours": {"Na": "6 O at 2.39 to 2.82 Å", "U": "7 O (2 at 1.80 to 1.81 and 5 at 2.31 to 2.40 Å, the nearest two 178° apart) [distorted UO₇ pentagonal bipyramid]", "V": "5 O at 1.60 to 1.94 Å [VO₅ square pyramid]", "O1": "1 V at 1.60 Å and 1 Na at 2.40 Å", "O2": "1 U at 1.80 Å and 1 Na at 2.39 Å", "O3": "1 U at 1.81 Å and 2 Na at 2.46 and 2.67 Å", "O4": "1 V at 1.84 Å, 2 U at 2.37 and 2.40 Å and 1 Na at 2.58 Å", "O5": "2 V at 1.90 and 1.94 Å (103° apart), 1 U at 2.32 Å and 1 Na at 2.82 Å", "O6": "1 V at 1.79 Å and 2 U at 2.31 and 2.35 Å"}, "shortest_distances_of_other_pairs_Å": {"V–V": 3.01, "U–V": 3.3, "Na–V": 3.62, "Na–U": 3.64, "U–U": 3.86}, "lowest_mixture_of_other_formulas": [{"formula": "NaU4V3O20", "space_group": "C2/c", "share_of_atoms": 0.479, "formation_energy_eV_per_atom": -2.944, "structure_is_from": "the Materials Project"}, {"formula": "Na6U5V2O23", "space_group": "P2_1/c", "share_of_atoms": 0.308, "formation_energy_eV_per_atom": -2.919, "structure_is_from": "the Materials Project"}, {"formula": "NaVO3", "space_group": "C2/c", "share_of_atoms": 0.214, "formation_energy_eV_per_atom": -2.502, "structure_is_from": "the Materials Project"}], "energy_above_that_mixture_meV_per_atom": -10}, "structure": {"cell": {"a": 6.072, "b": 8.306, "c": 10.412, "beta": 98.09}, "sites": [["Na", "4e", 0.0246, 0.2068, 0.3144], ["U", "4e", 0.4878, 0.0197, 0.1835], ["V", "4e", 0.3679, 0.6492, 0.9581], ["O", "4e", 0.1172, 0.6403, 0.988], ["O", "4e", 0.2025, 0.0829, 0.149], ["O", "4e", 0.2254, 0.0446, 0.7761], ["O", "4e", 0.37, 0.7107, 0.7888], ["O", "4e", 0.4408, 0.0629, 0.3978], ["O", "4e", 0.4582, 0.6531, 0.5083]], "relaxed_in": "r²SCAN", "before_relaxation": {"source": "a calculated one from the Materials Project", "space_group": "P2_1/c", "cell": {"a": 6.27, "b": 8.409, "c": 10.486, "beta": 99.05}, "sites": [["Na", "4e", 0.0344, 0.2075, 0.3233], ["U", "4e", 0.4862, 0.0204, 0.1823], ["V", "4e", 0.3709, 0.6485, 0.955], ["O", "4e", 0.1197, 0.6386, 0.978], ["O", "4e", 0.2027, 0.0802, 0.1449], ["O", "4e", 0.2297, 0.0398, 0.7736], ["O", "4e", 0.3806, 0.7107, 0.7857], ["O", "4e", 0.4434, 0.0637, 0.3961], ["O", "4e", 0.4583, 0.6516, 0.5077]]}}, "notes_on_the_results": {"notes": ["Through its 6 O, Na shares edges with 2 U, and corners with 2 Na (Na–O–Na 116°), 2 U and 4 V. Through its 7 O, U shares edges with 2 Na, 1 U and 2 V, and corners with 2 Na, 2 U and 2 V. Through its 5 O, V shares edges with 2 U and 1 V, and corners with 4 Na and 2 U.", "Started from a learned potential's guess instead, DFT ends with 16 of the 36 atoms over 0.15 Å from the places that are given, by up to 0.55 Å for Na, in a cell that is strained by up to 12%. That is 12 meV higher for all 36 atoms together, though on another k-mesh.", "The relaxed crystal is itself among the listed phases, one from the Materials Project, and the Materials Project or the COD lists a sample in its space group.", "No moments survive from a start with parallel spins.", "The band gap is direct, at Γ.", "Its band edges weren't searched for again with spin–orbit coupling, so its gap with that may be too wide."]}, "run_times": {"relaxation_and_ground_state": ["The learned potential PET-OMat, first guess at the structure, which DFT may not use (36 atoms): 18 s on 4 vCPUs (AMD EPYC).", "r²SCAN single point, 4 runs (36 atoms): from 16 s (72 k-points) to 18 s (24 k-points, spin-polarised) on 16 vCPUs (AMD EPYC), summing to 67 s.", "r²SCAN single point (36 atoms, 12 k-points): 22 s on 4 vCPUs (AMD EPYC).", "r²SCAN relaxation, 3 runs (36 atoms): from 51 s (12 k-points, 6 steps) to 87 s (24 k-points, 9 steps) on 16 vCPUs (AMD EPYC), summing to 3.3 min.", "r²SCAN single point with band energies, 2 runs (36 atoms, 24 k-points): 15 s (bands at 21 k-points) and 26 s (bands at 56 k-points) on 16 vCPUs (AMD EPYC).", "r²SCAN+SOC single point with band energies (36 atoms, 12 k-points, bands at 11 k-points): 29 s on 16 vCPUs (AMD EPYC).", "Together these used 92 vCPU-minutes."]}}